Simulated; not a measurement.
{"formula": "CoF2·2H2O", "space_group": "P-1", "property": "magnetic ground state among collinear orders", "method": {"name": "r²SCAN+U+rVV10 (U = 2.3 eV on Co)", "program": "our DFT code", "known_error": "On oxides and halides with a U in our tests, it told rightly whether a magnet has a net moment or is an antiferromagnet in 158 of 184, missed measured ordered moments by 0.3 μB on average, and gave an order to 10 of 11 that really have none. Its competing phases and elements may have used any of our builds. Put on one zero, their energies agreed within 0.13 meV per atom in nine of ten, but about one magnetic run in fifty ended in another state."}, "notes": ["The moments are spins alone, and a site's is that within a sphere whose radius is about 0.4 of its atom's shortest bond.", "In our tests on oxides, the gap in r²SCAN with a U missed measured ones by 0.5 eV on average, and was about as often too wide as too narrow.", "With a U, an order of the d orbitals can distort a crystal far more than it really does."], "caution": "Some of these results are doubtful; see the notes after them.", "structure": {"cell": {"a": 3.112, "b": 4.903, "c": 4.961, "alpha": 101.7, "beta": 96.34, "gamma": 96.57}, "sites": [["Co", "1a", 0, 0, 0], ["O", "2i", 0.0171, 0.7304, 0.2608], ["H", "2i", 0.1909, 0.4399, 0.76], ["H", "2i", 0.1929, 0.7653, 0.4438], ["F", "2i", 0.4219, 0.7818, 0.7711]], "relaxed_in": "r²SCAN+U+rVV10 (U = 2.3 eV on Co)", "starting_structure": "a calculated one, made by putting other elements into a structure from the Materials Project or the Crystallography Open Database and relaxing it with the learned potential PET-OMat"}, "values": {"magnetic_order": "antiferromagnetic", "kind_of_order_is_decided_in_this_method": true, "net_moment_μB_per_formula_unit": 0.0, "site_moments_μB": {"Co": [2.64, -2.64], "F": [0.05, -0.05]}, "list_of_orders": [{"order": "the ground state's order (spins opposed in none of the Co–Co pairs at 3.11 Å, all at 4.90 Å and all at 4.96 Å)", "energy_meV_per_magnetic_atom": -1.5}, {"order": "spins opposed in none of the Co–Co pairs at 3.11 Å, none at 4.90 Å and all at 4.96 Å", "energy_meV_per_magnetic_atom": -0.8}, {"order": "spins opposed in none of the Co–Co pairs at 3.11 Å, all at 4.90 Å and none at 4.96 Å", "energy_meV_per_magnetic_atom": -0.7}, {"order": "parallel spins", "energy_meV_per_magnetic_atom": 0}, {"order": "spins opposed in all of the Co–Co pairs at 3.11 Å, none at 4.90 Å and none at 4.96 Å", "energy_meV_per_magnetic_atom": 2.0}]}, "ground_state": {"method": "r²SCAN+U+rVV10", "program": "our DFT code", "energy_above_hull_meV_per_atom": 8}, "repeats": [{"of": "relaxation and ground state", "report": ["VASP relaxed CoF₂·2H₂O again in r²SCAN+U+rVV10, from our DFT code's structure and magnetic order, with VASP's own PAW files. Our DFT code's values are in brackets.", "It has space group P-1, with a = 3.107 Å (3.112 Å), b = 4.902 Å (4.903 Å), c = 4.957 Å (4.961 Å), α = 101.53° (101.70°), β = 96.39° (96.34°), γ = 96.66° (96.57°), and no atom shifted by more than 0.011 Å within the cell.", "Formation energy: −1.503 eV per atom (−1.509).", "Volume: 8.09 Å³ per atom (8.10).", "Gap: 3.70 eV (3.96).", "Largest site moment: 2.65 μB (2.64).", "VASP's U acts within its atomic spheres, on other orbitals than our DFT code's, so the codes differ more than they would without a U. VASP's fitted energies for Co, O and F were matched to our DFT code's results, so the formation energies agree partly by construction.", "The repeat ended in the magnetic order that it was started in.", "VASP can't search for the lowest filling of the d orbitals, so it was started from the one that our DFT code found, and kept that. Started from free atoms instead, it finds another filling, with a gap of about 3.3 eV, 8 meV per atom higher."], "run_times": {"this_calculation": ["The learned potential PET-OMat, finite-difference Hessian to precondition DFT's relaxation (18 atoms): 8 s on 4 vCPUs (AMD EPYC).", "VASP, r²SCAN+U+rVV10 relaxation (18 atoms, 288 k-points, spin-polarised, 3 steps): 45 min on 32 vCPUs (Intel Xeon).", "VASP, r²SCAN+U+rVV10 single point (18 atoms, 288 k-points, spin-polarised): 48 min on 16 vCPUs (Intel Xeon).", "VASP, r²SCAN+U+rVV10 single point with band energies (18 atoms, 288 k-points, bands at 299 k-points, spin-polarised): 18 min on 32 vCPUs (AMD EPYC).", "Together these used 46 vCPU-hours."]}}], "notes_on_the_results": {"notes": ["By their coarse meshes of k-points, the list's energies can be several meV off.", "The crystal's relaxation began in space group C2/m with 9 atoms in the primitive cell, and didn't keep that symmetry.", "Spins are parallel out to 3.11 Å, and opposed in all of the Co–Co pairs at 4.90 Å and in all at 4.96 Å. The spins form alternating (0 1 −1) layers, 3.8 Å apart.", "This is the lowest state found from 14 collinear starts. The list's distances and energies, per Co, are from rougher runs with fewer k-points, on the structure relaxed from parallel spins. With the full k-points, and relaxed only where that promised a gain, this state lies 1.5 meV per Co below parallel spins. Relaxing this order promised next to no gain, so its structure is the one to which the parallel start relaxed. The list leaves out further states, from +1.5 up.", "The electrons with a U may settle in several states, and this is the lowest that a search found in this cell. The orbitals with a U have less symmetry than the starting structure, and the atoms were free to follow."]}}